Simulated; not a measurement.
{"formula": "BaTe2", "space_group": "I4/mcm", "property": "point defect", "of": {"defect": "Te vacancy"}, "method": {"name": "HSE06 supercell at one k-point, with the atoms held where r²SCAN+rVV10 left them after a search in PBEsol, and corrected for its size", "program": "VASP 6.6.1, with our DFT code for the band gap and the permittivities, and pydefect 0.10.1 for the correction", "known_error": "Seven anion vacancies' levels were 0.5 eV from measured ones on average."}, "notes": ["Charges from +2 to −2 were calculated, in a supercell of 48 atoms whose images lie 13.5 Å apart. There, at one mean-value k-point, away from Γ, VASP relaxed seven defect structures with PBEsol, and then, with r²SCAN+rVV10, the best at each charge that the defect held. A relaxation stops, often at its first step in the second functional, once it is predicted to gain under 4 meV more in the first or 8 meV in the second, and that gain is counted. One that runs out of steps may have up to 50 meV left. The size correction (after Kumagai and Oba) uses a static permittivity of 9.6 to 11.8 by axis.", "Only the nearest neighbours are listed, so longer bonds may be left out.", "The remaining notes are on the crystal's structure and ground state.", "Without spin–orbit coupling, a narrow gap in r²SCAN+rVV10 of a compound of Sb, Te, Hg or Tl can be too wide as well as too narrow."], "caution": "The crystal's structure or ground state is in some doubt; see the notes after the results.", "values": {"host_band_gap_eV": 1.12, "stable_charges": [0], "transition_levels": []}, "structure": {"cell": {"a": 7.204, "c": 8.925}, "sites": [["Ba", "4a", 0, 0, 0.25], ["Te", "8h", 0.1368, 0.6368, 0]], "relaxed_in": "r²SCAN+rVV10", "starting_structure": "a calculated one from the Materials Project"}, "ground_state": {"method": "r²SCAN+rVV10", "program": "our DFT code", "energy_above_hull_meV_per_atom": 0, "magnetic_order": "none"}, "notes_on_the_results": {"notes": ["VASP then ran HSE06 on two of the defect's structures and on the perfect cell, with the atoms held. Those are the states that were stable in r²SCAN or might become so, and the hybrid hasn't tested any other charge. The valence-band top is the perfect cell's highest level, moved by r²SCAN's step from its k-point to the true top, and the gap of 1.1 eV is HSE06's by our DFT code. These values leave out spin–orbit coupling, which narrows the ground state's gap by 0.05 eV.", "The defect is neutral at every Fermi level, with no level found in the gap. No positive state was found to be stable in the gap. No negative state was found to be stable in the gap (though the crossing (0/−1) lies only 0.09 eV inside the conduction band).", "Counting from the valence-band top, the study from r²SCAN+rVV10's energies, in the same gap, has (0/−1) at 1.08 eV.", "At a charge of 0, one Te atom nearby moves 1.1 Å, to lie between two empty sites, and then has 2 Te at 3.44 Å and 4 Ba at 3.94 to 3.96 Å.", "The remaining notes are on the crystal's structure and ground state.", "Learned potentials relaxed some other structures of this formula and put them higher, and DFT didn't calculate them, so one may still be lower."]}, "run_times": {"this_property": ["Our DFT code, r²SCAN single point, 2 runs (6 atoms): 7 s (75 k-points) and 7 s (192 k-points) on 4 vCPUs (AMD EPYC).", "Our DFT code, r²SCAN single point with band energies, 3 runs (6 atoms, 5×5×5 k-mesh): from 7 s (bands at 11 k-points) to 12 s (bands at 59 k-points) on 4 vCPUs (AMD EPYC), summing to 27 s.", "Our DFT code, HSE06 single point with band energies (6 atoms, 75 k-points, bands at 5 k-points): 80 s on 16 vCPUs (AMD EPYC).", "Our DFT code, r²SCAN DFPT Γ-point phonons, permittivity and Born charges with their ground state (6 atoms, 75 k-points, 7×7×7 k-mesh for the density and further k-points of its own for the field's response): 44 s on 16 vCPUs (AMD EPYC).", "pydefect, finite-size charge corrections, 8 runs: 2 s each on 4 vCPUs, summing to 16 s.", "Its runs, timed or not, include those on the perfect crystal, and the semilocal search for the defect's structures."]}}